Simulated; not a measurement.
{"formula": "Ba3Y2O6", "space_group": "I4/mmm", "property": "point defect", "of": {"defect": "O vacancy", "site": ["O", "8g", 0, 0.5, 0.0826]}, "method": {"name": "r²SCAN supercell at one k-point, searched from several starting structures in PBEsol, corrected for its size, and set against HSE06's band edges", "program": "VASP 6.6.1, with our DFT code for the band edges and the permittivity, and pydefect 0.10.1 for the correction", "known_error": "Seven anion vacancies' levels were 0.6 eV from measured ones on average; formation energies were 0.5 eV off for Schottky and Frenkel pairs, nearly all in halides, and a like calculation of neutral oxygen vacancies was 0.8 eV off."}, "notes": ["The remaining notes are on the crystal's structure and ground state.", "The gap in r²SCAN is typically 20 to 30% too narrow, by our tests."], "caution": "Some of these results are doubtful; see the notes after them.", "values": {"host_band_gap_eV": 3.99, "stable_charges": [2, 1, 0], "further_charges_may_be_stable": true, "transition_levels": [{"charges": "+2/+1", "above_valence_band_eV": 2.88, "below_conduction_band_eV": 1.11}, {"charges": "+1/0", "above_valence_band_eV": 3.67, "below_conduction_band_eV": 0.32}], "formation_energy_with_fermi_level_at_valence_band_top_eV": {"+2": -5.48, "+1": -2.6, "0": 1.07}, "formation_energy_with_fermi_level_in_mid_gap_eV": -1.49, "growth_for_these_energies": {"favours_the_defect": "most", "chemical_potentials_from_elements_at_0_K_eV": {"O": -5.46}, "in_equilibrium_with": ["the phases into which the crystal would decompose, in its place", "solid BaO from the Materials Project", "solid Ba₂O from our own calculations"]}, "opposite_growth": {"chemical_potentials_from_elements_at_0_K_eV": {"O": -1.1}, "in_equilibrium_with": ["the phases into which the crystal would decompose, in its place", "O₂ gas at 1000 K and 1 bar"], "adds_to_formation_energy_eV": 4.36}, "unpaired_electrons": {"+2": 0, "+1": 1, "0": 0}, "capture_of_a_carrier": {"charge_before": 1, "captures": "hole", "zero_phonon_line_eV": 2.88, "relaxation_energy_eV": 0.94, "mean_phonon_energy_meV": 41, "huang_rhys_factor": 22.7, "classical_barrier_to_nonradiative_capture_eV": 1.01, "emission_peak_if_radiative_eV": 1.94, "emission_width_at_300_K_eV": 0.57}}, "structure": {"cell": {"a": 4.374, "c": 21.475}, "sites": [["Ba", "2a", 0, 0, 0], ["Ba", "4e", 0, 0, 0.1828], ["Y", "4e", 0, 0, 0.3987], ["O", "4e", 0, 0, 0.3001], ["O", "8g", 0, 0.5, 0.0826]], "relaxed_in": "r²SCAN", "starting_structure": "a calculated one from the Materials Project"}, "ground_state": {"method": "r²SCAN", "program": "our DFT code", "energy_above_hull_meV_per_atom": 48, "magnetic_order": "none"}, "notes_on_the_results": {"notes": ["Charges from +2 to 0 were calculated, in a supercell of 55 atoms whose images lie 9.8 Å apart. There, at one mean-value k-point, away from Γ, VASP relaxed eight defect structures with PBEsol, and then, with r²SCAN, the best at each charge that the defect held. A relaxation stops, often at its first step in the second functional, once it is predicted to gain under 4 meV more in the first or 8 meV in the second, and that gain is counted. One that runs out of steps may have up to 50 meV left. The size correction (after Kumagai and Oba) uses a static permittivity of 21 to 59 by axis. Of two sites it is on the one that is lowest at a charge of +2, by 0.38 eV in PBEsol. Its other charges were started only there, and on another site its levels may differ.", "Aligned by the mean electrostatic potential, HSE06's valence-band top lies 0.74 eV below r²SCAN's, and its conduction-band bottom 0.34 eV above r²SCAN's, whose gap is 2.91 eV with the supercell's settings. Unless it is said below, a deep level stays put while those edges move, so its depth changes by that edge's shift.", "At a charge of +2, its 2 nearest Y (at first 2.22 Å away) move about 0.15 Å outwards. At a charge of +1, with one unpaired electron and 52% of the atoms' spin on two Y, its 2 nearest Y (at first 2.22 Å away) move about 0.05 Å outwards. At a charge of 0, its 2 nearest Y (at first 2.22 Å away) move about 0.05 Å outwards.", "These energies put the crystal 48 meV per atom above its competing phases of other formulas, so it is taken as level with them, which narrows the chemical potentials' range or fixes them.", "At a charge of +1 the defect can capture a hole from the valence-band top, which frees 2.88 eV. The atoms then move, by 3.8 amu^½ Å in mass-weighted distance, and give 0.94 eV to phonons, so the emission peaks at 1.94 eV. Of that relaxation, 0.39 eV is the correction for the cell's size, mostly for the ions' polarisation beyond it. The motion and its forces are only those within the cell. By the forces that set off that motion, the phonons' mean energy is 41 meV, and so the Huang–Rhys factor is 23. That makes the band 0.46 eV wide at half its height in the cold, and 0.57 eV at 300 K. The two states' parabolas cross 1.0 eV up, which is the classical barrier to capture without light. Any error in HSE06's gap passes into these energies. Stiff modes rule the phonons' mean energy, so the Huang–Rhys factor is a lower bound. The hole is taken from its band's edge, though by this method it first traps itself in this crystal, by 0.44 eV, which would lower the zero-phonon line by as much. In our tests in GaN, this method's emission peaks were 0.15 to 0.9 eV too low.", "No run was made at a negative charge, since the search stops where PBEsol shows no level of the defect's own for more electrons, so such a state isn't ruled out.", "O₂ is taken as no richer than at 1000 K and 1 bar, and all else is at 0 K. With the Fermi level less than 2.74 eV above the valence-band top its energy is below zero, so it would form until it had pushed the Fermi level back.", "HSE06 often makes so wide a gap too narrow, by a few tenths of an eV or, in the widest, by over 2 eV, so levels may lie further from one edge or both than is given, and one just inside the true gap may be missed. The edges' error also passes into the formation energies of charged states, and of those with a shallow or localised carrier.", "The remaining notes are on the crystal's structure and ground state.", "Learned potentials relaxed some other structures of this formula and put them higher, and DFT didn't calculate them, so one may still be lower."]}, "run_times": {"this_property": ["Our DFT code, r²SCAN single point (11 atoms, 64 k-points): 3 s on 4 vCPUs (AMD EPYC 9R45).", "Our DFT code, HSE06 single point (11 atoms, 64 k-points): 11 min on 16 vCPUs (AMD EPYC).", "Our DFT code, r²SCAN single point with band energies (11 atoms, 147 k-points, bands at 4 k-points): 9 s on 4 vCPUs (AMD EPYC).", "Our DFT code, r²SCAN DFPT Γ-point phonons, permittivity and Born charges with their ground state (11 atoms, 72 k-points, further k-points of its own for the field's response): 20 s on 16 vCPUs (AMD EPYC).", "pydefect, finite-size charge corrections, 9 runs: 2 to 3 s each on 4 vCPUs, summing to 20 s.", "Its runs, timed or not, include those on the perfect crystal, and any on an element, but not those behind its hull of competing phases."]}}